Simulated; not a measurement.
{"formula": "RhF3", "space_group": "R-3c", "property": "lattice thermal conductivity", "of": {"temperature_K": 300}, "method": {"name": "the phonons' Boltzmann equation with three-phonon, four-phonon and isotope scattering, and wave-like tunnelling between branches, on forces from r²SCAN", "program": "The DFT code, phono3py 4.13 and FourPhonon 1.3, with our own scripts for the force constants", "known_error": "In our test of r²SCAN near 300 K on 44 crystals that are bonded in three dimensions, it lay typically 13% above single crystals' measured values and 50% above polycrystals', and one in ten was off by a factor of 2."}, "notes": ["The conductivity is a mean over directions, for the perfect lattice as it is at 0 K, whether or not that survives to this temperature.", "The force constants were fitted to the forces in 108 randomly displaced supercells, with Born charges found by perturbation theory with r²SCAN.", "The strongest bonds set the cubic forces' share, which says little of a loosely held atom.", "The carriers' medians are weighted by the heat that each mode carries, and that of the free path needn't be the product of the other two. These medians follow whichever modes still carry the heat, so more scattering can raise them.", "Branches are counted from the lowest at each wavevector.", "The phonons' mesh has 1,089 wavevectors, and a listed mode's share of the heat is that of all its equivalent wavevectors together. The modes nearest Γ also stand for the longer waves that the mesh misses, so their shares, and those of the lowest frequencies, depend on the mesh.", "Tunnelling between branches is in the conductivity, and is left out of the shares of the heat and of the medians.", "The grains' walls are taken to scatter every phonon. The values by axis within one grain have the bulk crystal's tunnelling.", "Wavevectors q are in the reciprocal axes of the conventional cell.", "The remaining notes are on the crystal's structure and ground state.", "In our tests on compounds of Rh, Ir, Pd, Pt or Au with oxygen or a halogen, the gap in r²SCAN was typically 30 to 50% narrower than HSE06's, which may itself be too wide."], "values": {"conductivity_W_per_m_K": 26, "conductivity_by_axis_W_per_m_K": {"a": 22, "b": 22, "c": 35}, "isotopically_pure_conductivity_W_per_m_K": 26, "conductivity_in_100_nm_grains_W_per_m_K": 15, "conductivity_by_axis_within_one_100_nm_grain_W_per_m_K": {"a": 13, "b": 13, "c": 20}, "frequency_below_which_heat_is_carried_in_100_nm_grains_cm-1": {"50%": 97, "90%": 187}, "percent_of_heat_by_the_lowest_three_branches_in_100_nm_grains": 81, "lattice_thermal_diffusivity_mm2_per_s": 9.4, "isochoric_heat_capacity_MJ_per_m3_K": 2.8, "heat_carriers": {"median_free_path_nm": 65, "median_speed_km_per_s": 3.6, "median_lifetime_ps": 16, "percent_of_heat_capacity_that_carries_half_the_heat": 2.7}, "frequency_below_which_heat_is_carried_cm-1": {"50%": 82, "90%": 160}, "percent_of_heat_by_frequency_cm-1": {"0 to 20": 3, "20 to 40": 14, "40 to 60": 16, "60 to 80": 17, "80 to 100": 18, "100 to 120": 13, "120 to 140": 8, "140 to 160": 2, "160 to 180": 3, "180 to 200": 2, "over 200": 5}, "percent_of_heat_by_branch": {"1": 33, "2": 31, "3": 23, "4": 2, "5": 2, "6": 3, "7 to 24": 6}, "modes_that_carry_the_most_heat": [{"branch": 3, "at": "q = (1/11, 0, 0)", "equivalent_wavevectors": 6, "frequency_cm-1": 34, "speed_km_per_s": 5.5, "lifetime_ps": 64, "percent_of_heat": 3.0}, {"branch": 1, "at": "q = (1/11, 0, 0)", "equivalent_wavevectors": 6, "frequency_cm-1": 20, "speed_km_per_s": 3.4, "lifetime_ps": 150, "percent_of_heat": 2.6}, {"branch": 2, "at": "q = (1/11, 0, 0)", "equivalent_wavevectors": 6, "frequency_cm-1": 21, "speed_km_per_s": 3.9, "lifetime_ps": 100, "percent_of_heat": 2.3}, {"branch": 2, "at": "q = (1/11, 1/11, 1/3)", "equivalent_wavevectors": 12, "frequency_cm-1": 41, "speed_km_per_s": 4.1, "lifetime_ps": 44, "percent_of_heat": 1.8}, {"branch": 1, "at": "q = (1/11, 1/11, 1/3)", "equivalent_wavevectors": 12, "frequency_cm-1": 36, "speed_km_per_s": 3.3, "lifetime_ps": 61, "percent_of_heat": 1.5}, {"branch": 2, "at": "q = (0, 1/11, 1/3)", "equivalent_wavevectors": 6, "frequency_cm-1": 27, "speed_km_per_s": 3.2, "lifetime_ps": 94, "percent_of_heat": 1.5}, {"branch": 3, "at": "q = (1/11, 1/11, 1/3)", "equivalent_wavevectors": 12, "frequency_cm-1": 79, "speed_km_per_s": 5.7, "lifetime_ps": 16, "percent_of_heat": 1.2}, {"branch": 1, "at": "q = (0, 1/11, 1/3)", "equivalent_wavevectors": 6, "frequency_cm-1": 25, "speed_km_per_s": 2.9, "lifetime_ps": 88, "percent_of_heat": 1.1}], "heat_capacity_weighted_anharmonic_linewidth_percent_of_frequency": 1.7, "cubic_forces_at_classical_thermal_displacements_percent_of_harmonic": 16, "four_phonon_percent_of_heat_carrying_phonons_scattering": 10, "tunnelling_percent_of_conductivity": 2}, "structure": {"cell": {"a": 4.884, "c": 13.603}, "sites": [["Rh", "6b", 0, 0, 0], ["F", "18e", 0.3344, 0, 0.25]], "relaxed_in": "r²SCAN", "starting_structure": "a measured one from the Crystallography Open Database"}, "ground_state": {"method": "r²SCAN", "program": "dft", "energy_above_hull_meV_per_atom": 0, "magnetic_order": "none"}, "notes_on_the_results": {"notes": ["The conductivity would be 13% higher without four-phonon scattering, and 2% lower in the relaxation-time approximation.", "Our own correction for the longest sound waves, which phono3py's mesh samples poorly, gives 7% of the conductivity.", "By the fitted force constants, the lowest optical mode at Γ is 180 cm⁻¹, with 100% of its kinetic energy on F; and the lowest mode of the waves that double the cell, at q = (0, 1/2, 1), is 99 cm⁻¹, with 72% of its kinetic energy on Rh and 28% on F.", "A separate calculation of its harmonic spectrum, by frozen waves, found no imaginary mode at its own wavevectors."]}, "run_times": {"this_property": ["Drawing of randomly displaced supercells: 2 s on 4 vCPUs (AMD EPYC).", "r²SCAN single point, 92 runs: from 10 s (24 atoms, 18 k-points) to 28 s (40 atoms, 12 k-points) on 4 vCPUs (AMD EPYC), summing to 26 min.", "r²SCAN single point, 20 runs: from 8 s (40 atoms, 16 k-points) to 20 s (40 atoms, 36 k-points) on 16 vCPUs (AMD EPYC), summing to 3.7 min.", "r²SCAN DFPT permittivity and Born charges with their ground state (8 atoms, 196 k-points, further k-points of its own for the field's response): 9 s on 16 vCPUs (AMD EPYC).", "phono3py and FourPhonon, phonon Boltzmann transport with three-phonon scattering and randomly sampled four-phonon processes, after a fit of force constants to given forces (8 atoms, 1,089 three-phonon q-points): 3.8 min on 16 vCPUs (AMD EPYC).", "Together these used 3.8 vCPU-hours."]}}